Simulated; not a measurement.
{"formula": "Cs4HgP2S8", "space_group": "P-1", "property": "refractive index and optical absorption", "method": {"name": "r²SCAN+rVV10 by independent particles, moved to HSE06's gap, without excitons, local fields, phonons or spin–orbit coupling", "program": "dft", "known_error": "In our tests on 54 crystals with direct gaps over 1.2 eV, it missed the refractive index measured below the gap by 3% on average, while Abbe numbers were about a quarter too high, and absorption near the edge was often only half the measured."}, "notes": ["Local fields, which are strong in a molecule or a molecular ion, would lower the index most along its bonds, and can halve the birefringence. If p, d or f levels of Hg form a band edge, spin–orbit coupling mixes them, which can brighten a weak or forbidden transition, though not one that parity forbids, and can shrink the spread between polarisations.", "The onsets share the error of HSE06's gap. In our tests on 150 semiconductors to which it gave 1 to 4 eV, HSE06 missed the measured gap by 0.3 eV on average, and was up to about 1 eV too narrow in ionic ones.", "Coordinates of k are in the reciprocal axes of the conventional cell.", "The remaining notes are on the crystal's structure and ground state.", "The gap in r²SCAN+rVV10 is typically 20 to 30% too narrow, by our tests."], "structure": {"cell": {"a": 6.888, "b": 7.074, "c": 9.521, "alpha": 98.54, "beta": 92.18, "gamma": 92.1}, "sites": [["Cs", "2i", 0.1957, 0.2586, 0.4723], ["Cs", "2i", 0.3775, 0.6805, 0.1628], ["Hg", "1a", 0, 0, 0], ["P", "2i", 0.2939, 0.7854, 0.7427], ["S", "2i", 0.1276, 0.5791, 0.8117], ["S", "2i", 0.1471, 0.0509, 0.789], ["S", "2i", 0.3057, 0.7631, 0.5286], ["S", "2i", 0.4413, 0.1854, 0.1572]], "relaxed_in": "r²SCAN+rVV10", "starting_structure": "a guess, made by putting other elements into another crystal's structure, and relaxing or resizing it with learned potentials"}, "values": {"refractive_index_at_long_wavelengths": 2.04, "electronic_permittivity": 4.18, "refractive_index_at_589_nm": 2.12, "refractive_index_at_589_nm_by_polarisation": {"at 4° from b": 2.04, "at 29° from a": 2.07, "at 26° from c": 2.25}, "birefringence_at_long_wavelengths": 0.17, "birefringence_at_589_nm": 0.207, "abbe_number": 18, "onset_of_direct_absorption_at_1_per_μm_eV": 3.45, "onset_above_band_gap_eV": 0.15, "onset_of_direct_absorption_at_10_per_μm_eV": 3.96, "direct_absorption_at_589_nm_per_μm": 0, "efficiency_of_an_ideal_solar_cell_0.5_μm_thick_by_direct_absorption_percent": 1.6}, "ground_state": {"method": "r²SCAN+rVV10", "program": "dft", "energy_above_hull_meV_per_atom": 0, "magnetic_order": "none"}, "notes_on_the_results": {"notes": ["Every transition is moved up by 0.72 eV, which makes the least direct gap 3.30 eV, as in HSE06. That is also its band gap.", "The transition across r²SCAN+rVV10's least direct gap, at the zone-boundary point k = (0.5, 0, −0.5), is weak: its Kane energy 2|p|²/m is 0.15 eV, as a mean over polarisations. The first transition at that point whose mean Kane energy is 1 eV or more lies 1.89 eV higher.", "Some polarisation reaches 1 per μm at 3.33 eV, and at 3.66 eV all of them do, a spread of 0.32 eV. The first polarisation lies at 17° from a and the last at 6° from b, 82° apart.", "Up to 10 eV, the mean ε₂, smoothed by 0.1 eV, has peaks of 6.0 at 6.1 eV and 6.3 at 7.9 eV."]}, "run_times": {"this_property": ["HSE06 single point with band energies (15 atoms, 24 k-points, bands at 4 k-points): 24 s on 32 vCPUs (Intel Xeon).", "r²SCAN+rVV10 single point with independent-particle optics (15 atoms, 40 k-points, 137 bands, k·p interpolation between the k-points): 31 s on 16 vCPUs (AMD EPYC).", "r²SCAN+rVV10 single point with independent-particle optics (15 atoms, 40 k-points, 1 k-point for the optics, 34 empty bands): 19 s on 16 vCPUs (Intel Xeon).", "Together these used 26 vCPU-minutes."]}}